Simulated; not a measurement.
{"formula": "LaNi4Si", "space_group": "Cmmm", "property": "relaxed structure and formation energy", "method": {"name": "r²SCAN", "program": "dft", "known_error": "On alloys and other crystals with few anions or none in our tests, it missed measured formation enthalpies by 0.05 eV per atom and volumes by 1.5% on average."}, "notes": ["A learned potential took the relaxation's first steps, and DFT finished it. No distortion of lower symmetry was looked for, except any that an order of spins or orbitals brings, so the crystal may be unstable against one.", "The hull is built from a list of measured and predicted phases of these elements, in the same method. Most of those were relaxed by a learned potential and then loosely by DFT, which in a few left the potential's cell as it was.", "In our tests the cohesive energies of 22 transition metals missed by 0.4 eV per atom on average, and a compound carries its elements' errors in proportion.", "The states at the Fermi level are averaged over about 0.1 eV.", "A label such as Ni1 counts that element's sites, in the structure's order.", "The formation energy is relative to double hcp La, ferromagnetic fcc Ni and diamond Si.", "Our list of phases has no other structure of this formula, so none was compared."], "values": {"formation_energy_eV_per_atom": -0.503, "energy_above_hull_meV_per_atom": 0, "cohesive_energy_eV_per_atom": 5.04, "band_gap_eV": 0.0, "states_at_fermi_level_per_eV_per_atom": 0.64, "unenhanced_sommerfeld_coefficient_mJ_per_K2_per_mol_of_atoms": 1.52, "density_g_per_cm3": 7.87, "volume_Å3_per_atom": 14.13, "magnetic_order": "none", "dimensions_of_bonding": 3, "is_polar": false, "nearest_neighbours_Å": {"Ni–Si": 2.37, "La–Ni": 2.81}, "neighbours": {"La": "14 Ni (2 at 2.81, 4 at 2.91 and 8 at 3.14 Å), 4 Si at 3.27 Å and 2 La at 3.96 Å", "Ni1": "2 Si at 2.43 Å, 6 Ni (4 at 2.49 and 2 at 2.61 Å) and 4 La at 3.14 Å", "Ni2": "2 Si at 2.37 Å, 7 Ni (4 at 2.49, 1 at 2.60 and 2 at 3.01 Å) and 3 La (1 at 2.81 and 2 at 2.91 Å)", "Si": "8 Ni (4 at 2.37 and 4 at 2.43 Å) and 4 La at 3.27 Å [icosahedron]"}, "shortest_distances_of_other_pairs_Å": {"Si–Si": 3.96}, "lowest_mixture_of_other_formulas": [{"formula": "La2Ni9Si", "space_group": "Cmmm", "share_of_atoms": 0.615, "formation_energy_eV_per_atom": -0.367, "structure_is_by_analogy": true}, {"formula": "LaNi5Si3", "space_group": "Cmcm", "share_of_atoms": 0.231, "formation_energy_eV_per_atom": -0.698, "structure_is_from": "Alexandria"}, {"formula": "LaNi2Si", "space_group": "R-3m", "share_of_atoms": 0.154, "formation_energy_eV_per_atom": -0.661}], "energy_above_that_mixture_meV_per_atom": -15}, "structure": {"cell": {"a": 5.214, "b": 8.218, "c": 3.957}, "sites": [["La", "2a", 0, 0, 0], ["Ni", "4f", 0.25, 0.25, 0.5], ["Ni", "4i", 0, 0.342, 0], ["Si", "2c", 0.5, 0, 0.5]], "relaxed_in": "r²SCAN", "before_relaxation": {"source": "a calculated one from the Materials Project", "space_group": "Cmmm", "cell": {"a": 5.214, "b": 8.234, "c": 3.95}, "sites": [["La", "2a", 0, 0, 0], ["Ni", "4f", 0.25, 0.25, 0.5], ["Ni", "4i", 0, 0.3425, 0], ["Si", "2c", 0.5, 0, 0.5]]}}, "notes_on_the_results": {"notes": ["The relaxed crystal is itself among the listed phases, one from the Materials Project, and the Materials Project or the COD lists a sample in its space group.", "No lower state came from starting with parallel or opposed spins."]}, "run_times": {"relaxation_and_ground_state": ["r²SCAN single point, 10 runs: from 7 s (6 atoms, 360 k-points, light settings) to 56 s (6 atoms, 360 k-points, spin-polarised, light settings) on 4 vCPUs (AMD EPYC), summing to 4.4 min.", "r²SCAN single point (12 atoms, 180 k-points, spin-polarised, light settings): 29 s on 16 vCPUs (AMD EPYC).", "r²SCAN relaxation (6 atoms, 504 k-points, 5 steps): 30 s on 4 vCPUs (AMD EPYC).", "r²SCAN single point with band energies (6 atoms, 576 k-points, bands at 394 k-points): 6 s on 16 vCPUs (AMD EPYC).", "Together these used 29 vCPU-minutes."]}}